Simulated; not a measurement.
{"formula": "K2US3", "space_group": "C2/m", "property": "magnetic ground state among collinear orders", "method": {"name": "r²SCAN+rVV10", "program": "dft", "known_error": "On compounds of Ce, Yb and the actinides in our tests, it told rightly whether a magnet has a net moment or is an antiferromagnet in 29 of 41, and gave moments to 30 of 43 that have no magnetic order. Its competing phases and elements may have used any of our builds. Put on one zero, their energies agreed within 0.13 meV per atom in nine of ten, but about one magnetic run in fifty ended in another state."}, "notes": ["The moments are spins alone, and a site's is that within a sphere whose radius is about 0.4 of its atom's shortest bond.", "A label such as S1 counts that element's sites, in the structure's order.", "The values with spin–orbit coupling rest on a further run, with no atom moved and the spins started along c. All the others leave it out. A small change in an actinide's spin doesn't show that the coupling matters little.", "The polarisation is averaged over about 0.1 eV.", "A partly filled 5f shell has several states in r²SCAN, and a calculation can end in one that is up to 0.1 eV per atom above the lowest, with another gap and another ranking of the magnetic orders.", "The moments on uranium are the spins alone, without the orbital moment, which opposes the spin and is usually as large or larger. The real moments on uranium, and their order, may be quite different, or they may vanish.", "The ground state's two gaps alone don't show whether spin–orbit coupling has inverted the bands.", "r²SCAN+rVV10 can give a metal moments that are too large, or that the real one lacks, and can choose the wrong order."], "caution": "Some of these results are doubtful; see the notes after them.", "values": {"magnetic_order": "ferromagnetic", "kind_of_order_is_decided_in_this_method": false, "net_moment_μB_per_formula_unit": 2.0, "magnetisation_T": 0.14, "site_moments_μB": {"U": 1.96, "S1": -0.07, "S2": -0.07}, "spin_polarisation_at_fermi_level_percent": 100, "whole_band_gap_of_the_insulating_spin_eV": 3.33, "with_spin_orbit": {"sizes_of_spin_moments_μB": {"U": 1.81}, "net_spin_moment_μB_per_formula_unit": 1.88}, "without_it_on_the_same_k_points": {"sizes_of_spin_moments_μB": {"U": 1.92}, "net_spin_moment_μB_per_formula_unit": 2.0}, "list_of_orders": [{"order": "spins opposed in none of the U–U pairs at 4.16 Å, none at 4.19 Å and all at 7.62 Å", "energy_meV_per_magnetic_atom": 0.0}, {"order": "parallel spins", "energy_meV_per_magnetic_atom": 0}, {"order": "spins opposed in none of the U–U pairs at 4.16 Å, all at 4.19 Å and none at 7.62 Å", "energy_meV_per_magnetic_atom": 41}, {"order": "spins opposed in none of the U–U pairs at 4.16 Å, all at 4.19 Å and all at 7.62 Å", "energy_meV_per_magnetic_atom": 41}, {"order": "spins opposed in all of the U–U pairs at 4.16 Å, all at 4.19 Å and all at 7.62 Å", "energy_meV_per_magnetic_atom": 49}]}, "structure": {"cell": {"a": 7.228, "b": 12.497, "c": 7.642, "beta": 108.55}, "sites": [["K", "2a", 0, 0, 0], ["K", "2d", 0, 0.5, 0.5], ["K", "4g", 0, 0.3456, 0], ["U", "4h", 0, 0.1677, 0.5], ["S", "4i", 0.1982, 0, 0.7061], ["S", "8j", 0.2424, 0.1866, 0.2905]], "relaxed_in": "r²SCAN+rVV10", "starting_structure": "a calculated one, made by putting other elements into a structure from the Materials Project or the Crystallography Open Database and relaxing it with the learned potential PET-OMat"}, "ground_state": {"method": "r²SCAN+rVV10", "program": "dft", "energy_above_hull_meV_per_atom": 0}, "notes_on_the_results": {"notes": ["By their coarse meshes of k-points, the list's energies can be several meV off.", "The magnetic order is undecided, since the lowest states are too close to rank with confidence. One of them has opposed spins and no net moment, and the values are for another.", "This is the lowest state found from 12 collinear starts. The list's distances and energies, per U, are from rougher runs with fewer k-points, on the structure relaxed from parallel spins. With the full k-points, and relaxed only where that promised a gain, the best other state lies 0.1 meV per U higher. The list leaves out further states, from +43 up.", "It is a half-metal, with its gap in the minority spin. r²SCAN puts the filled 5f levels of uranium too high and the empty ones too low, which can close a gap, and then makes its magnetic order and spin polarisation unreliable.", "The ground state's bands, in r²SCAN+rVV10, touch or overlap only slightly, and that functional can close a real gap."]}}